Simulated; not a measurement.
{"formula": "C18H15Cl2N3O2", "space_group": "P-1", "property": "electric field gradients and quadrupole couplings", "method": {"name": "r²SCAN+rVV10", "program": "dft", "known_error": "In our tests on 74 crystals, 83 quadrupole couplings of various elements lay typically 10% from the measured ones, and within 25% four times in five, though small ones can be far off."}, "notes": ["The gradients are for atoms at rest. Vzz is the tensor's principal value of largest size. A coupling is the size of eQVzz/h, for the isotope's tabulated quadrupole moment Q (Stone, IAEA, INDC(NDS)-0833, 2021). A site's number counts its element's sites in the structure's order.", "Our tests had no ²H, and no ¹⁴N in a molecule. Where water or a CH₃, NH₃ or NH₄ group turns, a measured coupling is an average, and can be far smaller.", "The remaining notes are on the crystal's structure and ground state.", "In a crystal of molecules, the gap in r²SCAN+rVV10 was typically 35 to 45% narrower than by G₀W₀ in our tests."], "caution": "Some of these results are doubtful; see the notes after them.", "structure": {"cell": {"a": 7.718, "b": 8.976, "c": 13.202, "alpha": 74.24, "beta": 78.9, "gamma": 73.05}, "sites": [["C", "2i", -0.0037, 0.0189, 0.3443], ["C", "2i", 0.0279, 0.2973, 0.8404], ["C", "2i", 0.0338, 0.1421, 0.374], ["C", "2i", 0.0714, 0.2351, 0.0299], ["C", "2i", 0.0699, 0.7363, 0.3248], ["C", "2i", 0.0842, 0.7414, 0.213], ["C", "2i", 0.1158, 0.8667, 0.355], ["C", "2i", 0.1957, 0.1133, 0.4155], ["C", "2i", 0.2077, 0.3325, 0.8013], ["C", "2i", 0.2261, 0.7964, 0.1359], ["C", "2i", 0.2776, 0.8433, 0.3963], ["C", "2i", 0.3191, 0.9643, 0.426], ["C", "2i", 0.3322, 0.7448, 0.9556], ["C", "2i", 0.3548, 0.6089, 0.9177], ["C", "2i", 0.3829, 0.3316, 0.2013], ["C", "2i", 0.4076, 0.195, 0.1639], ["C", "2i", 0.4499, 0.8445, 0.9141], ["C", "2i", 0.4961, 0.5719, 0.8388], ["H", "2i", -0.0169, 0.2371, 0.1047], ["H", "2i", 0.0261, 0.5684, 0.5476], ["H", "2i", 0.0643, 0.7425, 0.6347], ["H", "2i", 0.1611, 0.1149, 0.0333], ["H", "2i", 0.1534, 0.3199, 0.0178], ["H", "2i", 0.1966, 0.4604, 0.7887], ["H", "2i", 0.226, 0.2079, 0.4401], ["H", "2i", 0.2586, 0.3005, 0.7255], ["H", "2i", 0.2648, 0.5306, 0.9523], ["H", "2i", 0.3086, 0.2665, 0.856], ["H", "2i", 0.2709, 0.3631, 0.2614], ["H", "2i", 0.318, 0.1157, 0.196], ["H", "2i", 0.4468, 0.9403, 0.457], ["H", "2i", 0.431, 0.9516, 0.9419], ["H", "2i", 0.5132, 0.4659, 0.8098], ["O", "2i", 0.0075, 0.5, 0.6196], ["O", "2i", 0.3565, 0.8415, 0.1454], ["N", "2i", 0.026, 0.629, 0.4049], ["N", "2i", 0.0419, 0.7164, 0.0558], ["N", "2i", 0.1913, 0.7821, 0.0378], ["Cl", "2i", 0.2098, 0.9462, 0.703], ["Cl", "2i", 0.4317, 0.6576, 0.4129]], "relaxed_in": "r²SCAN+rVV10", "starting_structure": "a measured one from the Crystallography Open Database"}, "values": {"sites": {"C1": {"Vzz_1e21_V_per_m2": -3.33, "asymmetry": 0.65}, "C2": {"Vzz_1e21_V_per_m2": -3.06, "asymmetry": 0.76}, "C3": {"Vzz_1e21_V_per_m2": 2.27, "asymmetry": 0.29}, "C4": {"Vzz_1e21_V_per_m2": 3.66, "asymmetry": 0.08}, "C5": {"Vzz_1e21_V_per_m2": 1.61, "asymmetry": 0.17}, "C6": {"Vzz_1e21_V_per_m2": -0.5, "asymmetry": 0.85}, "C7": {"Vzz_1e21_V_per_m2": 1.29, "asymmetry": 0.39}, "C8": {"Vzz_1e21_V_per_m2": 3.04, "asymmetry": 0.04}, "C9": {"Vzz_1e21_V_per_m2": 1.29, "asymmetry": 0.62}, "C10": {"Vzz_1e21_V_per_m2": -2.78, "asymmetry": 0.7}, "C11": {"Vzz_1e21_V_per_m2": -3.31, "asymmetry": 0.62}, "C12": {"Vzz_1e21_V_per_m2": 2.27, "asymmetry": 0.29}, "C13": {"Vzz_1e21_V_per_m2": -3.04, "asymmetry": 0.35}, "C14": {"Vzz_1e21_V_per_m2": 2.23, "asymmetry": 0.37}, "C15": {"Vzz_1e21_V_per_m2": 2.96, "asymmetry": 0.04}, "C16": {"Vzz_1e21_V_per_m2": 3.19, "asymmetry": 0.06}, "C17": {"Vzz_1e21_V_per_m2": 2.64, "asymmetry": 0.27}, "C18": {"Vzz_1e21_V_per_m2": 3.06, "asymmetry": 0.11}, "H1": {"Vzz_1e21_V_per_m2": 2.74, "asymmetry": 0.08, "isotope": "2H", "quadrupole_coupling_size_MHz": 0.189, "highest_NQR_line_MHz": 0.146}, "H2": {"Vzz_1e21_V_per_m2": 2.89, "asymmetry": 0.25, "isotope": "2H", "quadrupole_coupling_size_MHz": 0.2, "highest_NQR_line_MHz": 0.162}, "H3": {"Vzz_1e21_V_per_m2": 2.89, "asymmetry": 0.08, "isotope": "2H", "quadrupole_coupling_size_MHz": 0.199, "highest_NQR_line_MHz": 0.154}, "H4": {"Vzz_1e21_V_per_m2": 2.68, "asymmetry": 0.07, "isotope": "2H", "quadrupole_coupling_size_MHz": 0.185, "highest_NQR_line_MHz": 0.142}, "H5": {"Vzz_1e21_V_per_m2": 2.82, "asymmetry": 0.07, "isotope": "2H", "quadrupole_coupling_size_MHz": 0.195, "highest_NQR_line_MHz": 0.15}, "H6": {"Vzz_1e21_V_per_m2": 2.78, "asymmetry": 0.03, "isotope": "2H", "quadrupole_coupling_size_MHz": 0.192, "highest_NQR_line_MHz": 0.146}, "H7": {"Vzz_1e21_V_per_m2": 2.86, "asymmetry": 0.06, "isotope": "2H", "quadrupole_coupling_size_MHz": 0.197, "highest_NQR_line_MHz": 0.151}, "H8": {"Vzz_1e21_V_per_m2": 2.83, "asymmetry": 0.05, "isotope": "2H", "quadrupole_coupling_size_MHz": 0.195, "highest_NQR_line_MHz": 0.149}, "H9": {"Vzz_1e21_V_per_m2": 2.95, "asymmetry": 0.07, "isotope": "2H", "quadrupole_coupling_size_MHz": 0.204, "highest_NQR_line_MHz": 0.156}, "H10": {"Vzz_1e21_V_per_m2": 2.7, "asymmetry": 0.04, "isotope": "2H", "quadrupole_coupling_size_MHz": 0.187, "highest_NQR_line_MHz": 0.142}, "H11": {"Vzz_1e21_V_per_m2": 2.85, "asymmetry": 0.06, "isotope": "2H", "quadrupole_coupling_size_MHz": 0.197, "highest_NQR_line_MHz": 0.151}, "H12": {"Vzz_1e21_V_per_m2": 2.85, "asymmetry": 0.04, "isotope": "2H", "quadrupole_coupling_size_MHz": 0.197, "highest_NQR_line_MHz": 0.15}, "H13": {"Vzz_1e21_V_per_m2": 2.94, "asymmetry": 0.08, "isotope": "2H", "quadrupole_coupling_size_MHz": 0.203, "highest_NQR_line_MHz": 0.156}, "H14": {"Vzz_1e21_V_per_m2": 2.91, "asymmetry": 0.06, "isotope": "2H", "quadrupole_coupling_size_MHz": 0.201, "highest_NQR_line_MHz": 0.154}, "H15": {"Vzz_1e21_V_per_m2": 2.83, "asymmetry": 0.06, "isotope": "2H", "quadrupole_coupling_size_MHz": 0.196, "highest_NQR_line_MHz": 0.15}, "O1": {"Vzz_1e21_V_per_m2": 20.1, "asymmetry": 0.66, "isotope": "17O", "quadrupole_coupling_size_MHz": 12.5, "highest_NQR_line_MHz": 3.48}, "O2": {"Vzz_1e21_V_per_m2": -13.2, "asymmetry": 0.49, "isotope": "17O", "quadrupole_coupling_size_MHz": 8.2, "highest_NQR_line_MHz": 2.36}, "N1": {"Vzz_1e21_V_per_m2": -9.8, "asymmetry": 0.88, "isotope": "14N", "quadrupole_coupling_size_MHz": 4.85, "highest_NQR_line_MHz": 4.7}, "N2": {"Vzz_1e21_V_per_m2": -10.4, "asymmetry": 0.58, "isotope": "14N", "quadrupole_coupling_size_MHz": 5.16, "highest_NQR_line_MHz": 4.62}, "N3": {"Vzz_1e21_V_per_m2": -10.6, "asymmetry": 0.62, "isotope": "14N", "quadrupole_coupling_size_MHz": 5.25, "highest_NQR_line_MHz": 4.75}, "Cl1": {"Vzz_1e21_V_per_m2": 35.5, "asymmetry": 0.14, "Vzz_axis": "towards a neighbouring C", "isotope": "35Cl", "quadrupole_coupling_size_MHz": 70.1, "highest_NQR_line_MHz": 35.2}, "Cl2": {"Vzz_1e21_V_per_m2": 35.5, "asymmetry": 0.14, "Vzz_axis": "towards a neighbouring C", "isotope": "35Cl", "quadrupole_coupling_size_MHz": 70.2, "highest_NQR_line_MHz": 35.2}}}, "ground_state": {"method": "r²SCAN+rVV10", "program": "dft", "energy_above_hull_meV_per_atom": 342, "magnetic_order": "none"}, "notes_on_the_results": {"notes": ["By Löwdin's projections, Cl1's p orbital along the axis of Vzz holds 1.26 electrons, and the two across it 1.93 each on average; Cl2's p orbital along the axis of Vzz holds 1.26 electrons, and the two across it 1.93 each on average. These counts move charge from anions to cations, so they compare only between sites with like neighbours, and to about 0.03 electron. In our tests such counts followed large changes of a gradient, but not always those of about 10%.", "Where the asymmetry is near 1, Vzz's sign and axis say little.", "The remaining notes are on the crystal's structure and ground state.", "Its volume ends 5% smaller than in the measured structure from which it began. The calculation leaves out thermal and zero-point expansion."]}, "run_times": {"this_property": ["r²SCAN+rVV10 single point with electric field gradients (80 atoms, 60 k-points): 37 s on 16 vCPUs (Intel Xeon).", "r²SCAN+rVV10 single point (80 atoms, 60 k-points): 77 s on 16 vCPUs (Intel Xeon).", "Together these used 30 vCPU-minutes."]}}